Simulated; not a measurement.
{"formula": "CoAuO2", "space_group": "P6_3/mmc", "property": "relaxed structure and formation energy", "method": {"name": "r²SCAN+U (U = 2.3 eV on Co)", "program": "dft", "known_error": "On oxides and halides with a U in our tests, it missed measured formation enthalpies by 0.03 eV per atom and volumes by 1% on average. Its competing phases and elements may have used any of our builds. Put on one zero, their energies agreed within 0.13 meV per atom in nine of ten, but about one magnetic run in fifty ended in another state."}, "notes": ["A learned potential took the relaxation's first steps, and DFT finished it. No distortion of lower symmetry was looked for, except any that an order of spins or orbitals brings, so the crystal may be unstable against one.", "The values with spin–orbit coupling rest on a further run, with no atom moved. All the others leave it out.", "The hull is built from a list of measured and predicted phases of these elements, in the same method. Most of those were relaxed by a learned potential and then loosely by DFT, which in a few left the potential's cell as it was.", "The energies of the metals with a U, and of O₂, F₂ and Cl₂, each have a shift that is fitted to measured formation enthalpies.", "The formation energy is relative to Co's fitted energy, fcc Au and O₂'s fitted energy.", "The relaxed crystal is itself among the listed phases, one from the Materials Project.", "In a compound of low-spin Fe, Co or Ni without moments, the gap in r²SCAN+U can be too wide as well as too narrow.", "With spin–orbit coupling a gap in r²SCAN+U is usually too narrow, so it needn't be nearer the real one than the gap without."], "caution": "Some of these results are doubtful; see the notes after them.", "values": {"formation_energy_eV_per_atom": -0.865, "energy_above_hull_meV_per_atom": 0, "band_gap_eV": 0.7, "gap_is_direct": false, "least_direct_gap_eV": 1.57, "density_g_per_cm3": 10.88, "volume_Å3_per_atom": 10.98, "magnetic_order": "none", "list_of_orders": [{"order": "no moments", "energy_meV_per_magnetic_atom": 0}, {"order": "parallel spins (2.9 μB on Co)", "energy_meV_per_magnetic_atom": 936}], "formation_energy_with_spin_orbit_eV_per_atom": -0.866, "band_gap_with_spin_orbit_eV": 0.59, "least_direct_gap_with_spin_orbit_eV": 1.46, "dimensions_of_bonding": 3, "is_polar": false, "nearest_neighbours_Å": {"Co–O": 1.92, "Au–O": 2.09}, "neighbours": {"Co": "6 O at 1.92 Å [CoO₆ octahedron, angles 82 to 98°]", "Au": "2 O at 2.09 Å (180° apart) and 6 Au at 2.89 Å", "O": "3 Co at 1.92 Å and 1 Au at 2.09 Å"}, "shortest_distances_of_other_pairs_Å": {"Co–Co": 2.89, "Co–Au": 3.46}, "lowest_mixture_of_other_formulas": [{"formula": "Co3O4", "space_group": "Fd-3m", "share_of_atoms": 0.583, "formation_energy_eV_per_atom": -1.309, "structure_is_from": "the Materials Project"}, {"formula": "Au2O3", "space_group": "Fdd2", "share_of_atoms": 0.278, "formation_energy_eV_per_atom": -0.233, "structure_is_from": "the Materials Project"}, {"formula": "Au", "share_of_atoms": 0.139}], "energy_above_that_mixture_meV_per_atom": -37}, "structure": {"cell": {"a": 2.89, "c": 12.145}, "sites": [["Co", "2a", 0, 0, 0], ["Au", "2c", "1/3", "2/3", 0.25], ["O", "4f", "1/3", "2/3", 0.0783]], "relaxed_in": "r²SCAN+U (U = 2.3 eV on Co)", "before_relaxation": {"source": "a calculated one from the Materials Project", "space_group": "P6_3/mmc", "cell": {"a": 2.885, "c": 12.173}, "sites": [["Co", "2a", 0, 0, 0], ["Au", "2c", "1/3", "2/3", 0.25], ["O", "4f", "1/3", "2/3", 0.0781]]}}, "notes_on_the_results": {"notes": ["Through its 6 O, Co shares edges with 6 Co. That count leaves out Au.", "Another structure of this formula, one from the Materials Project in space group R-3m, is level with the crystal, and has nearly the same volume.", "This is the lowest state found from seven collinear starts. The list's distances and energies, per Co, are from rougher runs with fewer k-points, on the structure relaxed from parallel spins. With the two compared states relaxed and with the full k-points, this state lies 351 meV per Co below parallel spins. In the list, the state at +936 is a metal.", "Occupations of the d shells' natural orbitals, out of 1 for each spin, with U = 2.3 eV on Co: Co, 0.99 × 3, 0.33 × 2 in both spins.", "The band gap is indirect, from M to a point near k = (0.34, 0, 0). The least direct gap lies at a point near k = (0.38, 0.08, 0). Here k is in the reciprocal axes of the conventional cell."]}, "run_times": {"relaxation_and_ground_state": ["r²SCAN+U single point (8 atoms, 128 k-points, spin-polarised): 23 s on 4 vCPUs (AMD EPYC).", "r²SCAN+U relaxation (8 atoms, 300 k-points, 7 steps): 12 s on 4 vCPUs (AMD EPYC).", "r²SCAN+U relaxation, 4 runs (spin-polarised): from 41 s (8 atoms, 1,024 k-points, 8 steps) to 2.1 min (16 atoms, 512 k-points, 6 steps) on 16 vCPUs (AMD EPYC), summing to 5.7 min.", "r²SCAN+U single point, 17 runs: from 6 s (8 atoms, 162 k-points, light settings) to 62 s (8 atoms, 1,024 k-points, spin-polarised) on 4 vCPUs (AMD EPYC), summing to 5.9 min.", "r²SCAN+U search for the lowest filling of the orbitals (8 atoms, 50 k-points, spin-polarised, light settings): 3.6 min on 4 vCPUs (AMD EPYC).", "r²SCAN+U relaxation, 3 runs (8 atoms, spin-polarised): from 15 s (507 k-points, 2 steps) to 42 s (432 k-points, 7 steps) on 16 vCPUs (AMD EPYC), summing to 93 s.", "r²SCAN+U single point with band energies, 3 runs (8 atoms, 507 k-points): from 9 s (bands at 14 k-points) to 16 s (bands at 127 k-points) on 4 vCPUs (AMD EPYC), summing to 36 s.", "r²SCAN+U+SOC single point with band energies (8 atoms, 162 k-points, bands at 12 k-points): 17 s on 4 vCPUs (AMD EPYC).", "r²SCAN+U+SOC single point with band energies (8 atoms, 162 k-points, with a search for the band edges over many further k-points): 8 s on 16 vCPUs (AMD EPYC).", "Together these used 2.7 vCPU-hours."]}}